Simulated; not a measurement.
{"formula": "AuAs2Te", "space_group": "P2/m", "property": "plasma frequency and Fermi velocity", "method": {"name": "r²SCAN", "program": "The DFT code and BoltzTraP2 26.3.1", "known_error": "In our tests on 28 metals, its plasma frequencies missed the measured ones by 13% in the median and were mostly too high, most of all in the magnets Fe and FeSn, at 1.7 and 2.6 times the measured."}, "notes": ["BoltzTraP2 interpolated the bands from 640 irreducible k-points. The sums over the Fermi surface are at 300 K, without spin–orbit coupling. The plasma frequency is Drude's, unscreened. All electrons are taken to have one mean free path λ, which isn't calculated. Correlations that make electrons heavier are left out."], "values": {"plasma_frequency_eV": 8.44, "rms_fermi_velocity_1e5_m_per_s": 12.5, "resistivity_times_mean_free_path_1e-16_ohm_m2": 8.92, "lowest_plasma_frequency_eV": 5.77, "highest_plasma_frequency_eV": 9.72, "resistivity_times_mean_free_path_along_best_axis_1e-16_ohm_m2": 6.89, "resistivity_times_mean_free_path_along_worst_axis_1e-16_ohm_m2": 17.1}, "structure": {"cell": {"a": 4.833, "b": 3.976, "c": 4.947, "beta": 107.99}, "sites": [["Au", "1a", 0, 0, 0], ["As", "2n", 0.2641, 0.5, 0.8114], ["Te", "1g", 0.5, 0, 0.5]], "relaxed_in": "r²SCAN", "starting_structure": "a calculated one from the Alexandria database"}, "ground_state": {"method": "r²SCAN", "program": "dft", "energy_above_hull_meV_per_atom": 127, "magnetic_order": "none"}, "notes_on_the_results": {"notes": ["The plasma frequency is 9.72 eV at 8° from [10−1], 9.28 along b and 5.77 at 9° from [101], with a root mean square of 8.44. On their own k-mesh, these sums have 0.39 states per eV and atom at the Fermi level.", "The resistivity times λ is 6.89 × 10⁻¹⁶ Ω m² at 9° from [10−1], 7.54 along b and 17.1 at 11° from [101], with a harmonic mean of 8.92."]}, "run_times": {"this_property": ["r²SCAN single point with band energies, 2 runs (4 atoms, 490 k-points): 25 s (bands at 320 k-points) and 26 s (bands at 232 k-points) on 4 vCPUs (Intel Xeon).", "r²SCAN single point with band energies (4 atoms, 490 k-points, bands at 640 k-points): 8 s on 16 vCPUs (Intel Xeon).", "BoltzTraP2, band interpolation and Boltzmann transport, 2 runs (4 atoms, 3 bands): 8 s (232 irreducible k-points) and 9 s (640 irreducible k-points) on 4 vCPUs (AMD EPYC).", "Together these used 6.7 vCPU-minutes."]}}